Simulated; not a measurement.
{"formula": "Na2SnGe2O6(OH)2", "space_group": "P-1", "property": "elastic stiffness", "method": {"name": "r²SCAN, from the stresses under strains of about 1% with the atoms relaxed, at 0 K", "program": "dft", "known_error": "In our tests of r²SCAN on semiconductors and insulators without moments, the bulk modulus was typically 6% from the measured one (167 crystals), and the shear modulus 4%, mostly too high (57)."}, "notes": ["The constants are the independent ones, in Voigt's notation, with x along a and y in the plane of a and b.", "The first three moduli are a polycrystal's, as Hill's means of Reuss's and Voigt's bounds, and they give the sound speeds and the Debye temperature. The hydrostatic bulk modulus is a single crystal's, in the limit of zero pressure. The minimum conductivity is Cahill's estimate of what vibrations alone would carry in the same solid fully disordered, at high temperature, and isn't the crystal's.", "An elastically stable crystal can still have unstable vibrations.", "The values leave out spin–orbit coupling.", "The remaining notes are on the crystal's structure and ground state.", "The gap in r²SCAN is typically 20 to 30% too narrow, by our tests."], "structure": {"cell": {"a": 5.537, "b": 5.867, "c": 11.365, "alpha": 88, "beta": 79.7, "gamma": 75.77}, "sites": [["Na", "2i", -0.009, 0.8244, 0.6504], ["Na", "2i", 0.2617, 0.4203, 0.062], ["Sn", "1a", 0, 0, 0], ["Sn", "1f", 0.5, 0, 0.5], ["Ge", "2i", 0.1783, 0.2837, 0.7497], ["Ge", "2i", 0.3261, 0.5604, 0.3748], ["O", "2i", 0.1322, 0.5582, 0.2662], ["O", "2i", 0.1644, 0.0637, 0.1406], ["O", "2i", 0.1576, 0.2526, 0.903], ["O", "2i", 0.2467, 0.8323, 0.4466], ["O", "2i", 0.2802, 0.3219, 0.4627], ["O", "2i", 0.2945, 0.0249, 0.6687], ["O", "2i", 0.3135, 0.7388, 0.938], ["O", "2i", 0.3595, 0.496, 0.7079], ["H", "2i", 0.3414, 0.982, 0.1256], ["H", "2i", 0.3131, 0.7011, 0.8557]], "relaxed_in": "r²SCAN", "starting_structure": "a calculated one from the Materials Project"}, "values": {"bulk_modulus_GPa": 63.3, "shear_modulus_GPa": 37.0, "young_modulus_GPa": 93.0, "poisson_ratio": 0.26, "elastically_stable": true, "elastic_constants_GPa": {"C11": 107, "C12": 38.3, "C13": 34.2, "C22": 133, "C23": 37.9, "C33": 118, "C44": 43.9, "C55": 28.8, "C66": 36.5, "C14": 3.7, "C15": 1.2, "C16": 10.8, "C24": -3.0, "C25": 1.6, "C26": 15.3, "C34": 8.8, "C35": -2.1, "C36": -4.4, "C45": 0.6, "C46": -0.5, "C56": -2.9}, "density_g_per_cm3": 4.15, "hydrostatic_bulk_modulus_GPa": 62.2, "bulk_modulus_bounds_GPa": [62.2, 64.4], "shear_modulus_bounds_GPa": [35.7, 38.4], "universal_anisotropy_index": 0.42, "bulk_over_shear_modulus": 1.71, "young_moduli_along_x_y_z_GPa": [89.0, 107, 96.8], "linear_compressibilities_along_x_y_z_per_TPa": [6.44, 4.57, 5.09], "longitudinal_sound_speed_km_per_s": 5.21, "transverse_sound_speed_km_per_s": 2.99, "mean_sound_speed_km_per_s": 3.32, "debye_temperature_K": 435, "minimum_lattice_thermal_conductivity_W_per_m_K": 1.2}, "measured": ["Measured: density 4.24 g/cm³ (single crystal, X-ray density)."], "ground_state": {"method": "r²SCAN", "program": "dft", "energy_above_hull_meV_per_atom": 0, "magnetic_order": "none"}, "run_times": {"this_property": ["r²SCAN relaxation in a fixed cell for the elastic constants, 13 runs (30 atoms, 60 k-points): from 26 s (4 steps) to 37 s (7 steps) on 16 vCPUs (AMD EPYC), summing to 7.1 min."]}}